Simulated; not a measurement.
{"formula": "ScIr2Zn", "space_group": "P4/mmm", "property": "plasma frequency and Fermi velocity", "method": {"name": "r²SCAN", "program": "The DFT code and BoltzTraP2 26.3.1", "known_error": "In our tests on 28 metals, its plasma frequencies missed the measured ones by 13% in the median and were mostly too high, most of all in the magnets Fe and FeSn, at 1.7 and 2.6 times the measured."}, "notes": ["BoltzTraP2 interpolated the bands from 744 irreducible k-points. The sums over the Fermi surface are at 300 K, without spin–orbit coupling. The plasma frequency is Drude's, unscreened. All electrons are taken to have one mean free path λ, which isn't calculated. Correlations that make electrons heavier are left out."], "caution": "The crystal's structure or ground state is in some doubt; see the notes after the results.", "values": {"plasma_frequency_eV": 5.2, "rms_fermi_velocity_1e5_m_per_s": 5.31, "resistivity_times_mean_free_path_1e-16_ohm_m2": 10.1, "lowest_plasma_frequency_eV": 4.31, "highest_plasma_frequency_eV": 5.59, "resistivity_times_mean_free_path_along_best_axis_1e-16_ohm_m2": 8.96, "resistivity_times_mean_free_path_along_worst_axis_1e-16_ohm_m2": 13.6}, "structure": {"cell": {"a": 4.096, "c": 3.562}, "sites": [["Sc", "1a", 0, 0, 0], ["Ir", "2e", 0, 0.5, 0.5], ["Zn", "1c", 0.5, 0.5, 0]], "relaxed_in": "r²SCAN", "starting_structure": "a calculated one from the Alexandria database"}, "ground_state": {"method": "r²SCAN", "program": "dft", "energy_above_hull_meV_per_atom": 39, "magnetic_order": "none"}, "notes_on_the_results": {"notes": ["The plasma frequency is 5.59 eV in the ab plane and 4.31 along c, with a root mean square of 5.20. On their own k-mesh, these sums have 0.55 states per eV and atom at the Fermi level.", "The resistivity times λ is 8.96 × 10⁻¹⁶ Ω m² in the ab plane and 13.6 along c, with a harmonic mean of 10.1.", "The remaining notes are on the crystal's structure and ground state.", "Started from a learned potential's guess instead, DFT relaxes the crystal into another form, with space group P4/mmm and 14.92 Å³ per atom, which is 6 meV per atom lower, and which the energy above the hull doesn't count."]}, "run_times": {"this_property": ["r²SCAN single point with band energies, 5 runs (4 atoms, 700 k-points): from 8 s (bands at 308 k-points) to 14 s (bands at 744 k-points) on 4 vCPUs (AMD EPYC), summing to 52 s.", "BoltzTraP2, band interpolation and Boltzmann transport, 3 runs (4 atoms, 6 bands): from 6 s (125 irreducible k-points) to 12 s (744 irreducible k-points) on 4 vCPUs (AMD EPYC), summing to 27 s.", "Together these used 5.3 vCPU-minutes."]}}